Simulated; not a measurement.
{"material": "Pbcn W₂C(010) on Pnma Fe₃C(010)", "family": "joints between two conductors", "design": {"substrate": "Fe3C", "film": "W2C", "fit": 1}, "method": "One abrupt interface between two stoichiometric slabs in vacuum, at 0 K, with the film strained to the substrate. Indices are on the axes of each space group's standard setting. Each crystal was relaxed beforehand in r²SCAN+rVV10 in VASP. The learned potential PET-MAD ranked its faces and endings, and with D3 chose the arrangement, and but for magnetic metals and some other magnets set the film's thinning and inner displacements and each slab's far face, which DFT holds as they are. r²SCAN+rVV10 in our DFT code (PAW, 480 eV, dipole correction) relaxed up to 6 Å on each side of the interface, and the same atoms of each slab alone, for up to three pairs of endings. The values are those of the pair with the highest work of separation less the cost of its two cuts, which is the potential's less what the bare slabs gain in DFT.", "check_against_measurements": {"summary": "The works were compared with published values for 30 pairs. The 6 pairs of solid elements, whose values rest on estimated surface energies, were 0.27 J/m² off (root mean square), but the 24 of a metal on a carbide, nitride or boride, mostly measured as liquid drops and then raised by 28% (the median by which the solid metals' calculated surface energies exceed their liquids' measured surface tensions), were 1.3 J/m² too high on average, and their differences hardly beat predicting none (1.15 against 1.26 J/m²). The work functions of 41 faces, nearly all of elements, were 0.31 eV off, and 0.11 eV too low on average. Works between other compounds, and the distance, are unchecked. About a fifth of the library was added after this comparison: most of its magnets, ordered alloys and semimetals, every crystal of over 24 atoms, and those with Pr, Nd or a noble gas.", "properties": {"work of separation": {"bar": "missed, with an error in a change of 1.18 J/m², against a bar of 0.45 and 1.44 for predicting no change", "least_change_taken_as_resolved": "1.45 J/m²"}, "contact potential": {"bar": "missed, with an error in a change of 0.41 eV, against a bar of 0.30 and 0.82 for predicting no change", "least_change_taken_as_resolved": "0.45 eV"}}}, "warnings": ["r²SCAN often makes a magnetic metal's moments too large, as it may Fe₃C's.", "Nothing tests how far the two crystals would react in time, or whether this interface could be grown. Other faces, endings or oxygen contents can give very different values."], "substrate": {"formula": "Fe3C", "space_group": "Pnma", "lattice_lengths_A": [5.168, 6.52, 4.538], "face": "(010)", "cells_in_the_ending": 1, "outer_planes_before_relaxing": "Fe₂, Fe₂ at 0.8 Å, Fe₂C₂ at 2.0 Å", "on_the_relaxed_bare_face": "each element's outermost atom lies at a depth of 0.0 Å for Fe and 2.1 Å for C", "bare_work_function_eV": 4.37}, "film": {"formula": "W2C", "space_group": "Pbcn", "lattice_lengths_A": [4.705, 6.063, 5.194], "face": "(010)", "cells_in_the_ending": 1, "outer_planes_before_relaxing": "W₂C, W₂C at 1.5 Å", "on_the_relaxed_bare_face": "each element's outermost atom lies at a depth of 0.0 Å for C and 0.4 Å for W", "note": "The lattice lengths are the unstrained crystal's, and the bare levels the strained film's.", "bare_work_function_eV": 4.53}, "fit": "1 cell of W₂C(010) on 1 of Fe₃C(010), with [100] along [001], in 23.5 Å² and 56 atoms; the film is strained by −0.5% and −3.5% in the plane and +2.3% along its normal", "values": {"work_of_separation_J_per_m2": 5.43, "shortest_distance_across_A": 1.94, "contact_potential_eV": 0.15}, "standard_errors": {"work_of_separation_J_per_m2": 0.14, "contact_potential_eV": 0.14}, "definitions": {"work_of_separation_J_per_m2": "The energy to part the interface into two relaxed slabs, with the film still strained.", "shortest_distance_across_A": "The shortest distance between an atom of the substrate and one of the film.", "contact_potential_eV": "The film's work function less the substrate's, on the bare faces that join.", "standard_errors": "Rough allowances for tied endings, a field in a slab, charge in r²SCAN's bands or a semimetal's gap on the k-mesh. They aren't statistical, and leave out the method's own error."}, "search": ["the learned potential PET-MAD, with D3's dispersion, relaxed 48 placings of 6 pairs of endings, and has a work of separation of 6.91 J/m² for this one", "Fe₃C ends, before relaxing and in one cell of its face, in Fe₂, Fe₂ at 0.8 Å, Fe₂C₂ at 2.0 Å", "W₂C ends, before relaxing and in one cell of its face, in W₂C, W₂C at 1.5 Å", "the potential has no spin, and was given Cr in place of Fe", "in the search, magnetic Fe₃C kept its bulk's structure throughout"], "other_endings": ["in the same DFT with W₂C ending in W₂C, W₂C at 1.6 Å, which ranks 0.21 J/m² behind: contact potential +0.43 eV and work of separation 5.15 J/m², with a bare work function of 4.80 eV for W₂C and C–Fe nearest across (its joined cell's furthest atom, of W, moved 0.67 Å)", "in the same DFT with Fe₃C ending in Fe₂, Fe₂C₂ at 1.2 Å, Fe₂ at 2.5 Å and W₂C ending in W₂C, W₂C at 1.6 Å, which ranks 0.60 J/m² behind: contact potential +0.58 eV and work of separation 4.84 J/m², with a bare work function of 4.22 eV for Fe₃C, a bare work function of 4.80 eV for W₂C and C–Fe nearest across (its joined cell's furthest atom, of W, moved 0.78 Å)", "another pair of endings ties with the first, in this ranking or in the potential's alone, so its values could have come first"], "bonding": "shortest distance across 1.94 Å (C–Fe, the film's atom first); contacts within 1.17 times their covalent radii and 0.7 Å of both atoms' shortest: C–Fe 8.5 per nm² at 1.94–2.09 Å, W–Fe 21.3 per nm² at 2.45–3.03 Å", "magnetism": ["bulk Fe₃C is ferromagnetic, with 2.4 to 2.5 µB on Fe and 7.0 µB for each formula unit, which came lowest from 7 collinear starts in VASP's r²SCAN before it was relaxed, by 139 meV for each magnetic atom; longer and non-collinear orders weren't tried, and the real crystal's may differ", "in our DFT code's spheres, which differ from VASP's, its magnetic atoms nearest the interface have 2.4 to 2.5 µB on Fe, against 2.5 to 3.0 µB on Fe at the bare face; inside the slab they have 2.3 to 2.4 µB on Fe", "with spins started as in the bulk, the joined cell has 56.7 µB, and its parts 57.9"], "moments_of_the_structures_atoms_bohr_magnetons": [2.67, 2.67, -0.22, -0.22, 2.36, 2.36, 2.25, 2.25, 2.45, 2.45, -0.18, -0.18, 2.32, 2.32, 2.3, 2.3, 2.44, 2.45, -0.17, -0.17, 2.3, 2.31, 2.27, 2.27, 2.46, 2.46, -0.18, -0.16, 2.48, 2.36, 2.48, 2.45, -0.0, -0.0, -0.0, 0.0, -0.0, -0.0, -0.0, -0.0, 0.0, -0.0, -0.0, 0.0, 0.0, 0.0, -0.0, 0.0, -0.0, -0.01, -0.02, -0.01, 0.0, -0.02, -0.03, -0.01], "structure": {"cell_A": [[4.538, 0.0, 0.0], [0.0, 5.168, 0.0], [0.0, 0.0, 38.4]], "symbols": "Fe Fe C C Fe Fe Fe Fe Fe Fe C C Fe Fe Fe Fe Fe Fe C C Fe Fe Fe Fe Fe Fe C C Fe Fe Fe Fe W W C C W W W W C C W W W W C C W W W W C C W W", "substrate_atoms": 32, "positions_from_the_learned_potential_A": [[3.8, 4.97, 7.03], [3.01, 2.39, 7.03], [0.28, 3.23, 7.03], [1.99, 0.65, 7.03], [0.74, 1.68, 8.26], [1.53, 4.26, 8.26], [3.8, 3.49, 9.06], [3.01, 0.91, 9.06], [0.74, 0.2, 10.29], [1.53, 2.78, 10.29], [4.26, 1.94, 10.29], [2.55, 4.52, 10.29], [3.01, 0.91, 11.52], [3.8, 3.49, 11.52], [1.53, 4.26, 12.32], [0.74, 1.68, 12.32], [3.8, 4.97, 13.55], [3.01, 2.39, 13.55], [0.28, 3.23, 13.55], [1.99, 0.65, 13.55], [0.74, 1.68, 14.78], [1.53, 4.26, 14.78], [3.8, 3.49, 15.58], [3.01, 0.91, 15.58], [0.74, 0.2, 16.81], [1.53, 2.78, 16.81], [4.26, 1.94, 16.81], [2.55, 4.52, 16.81], [3.01, 0.91, 18.04], [3.8, 3.49, 18.04], [1.53, 4.26, 18.84], [0.74, 1.68, 18.84], [0.31, 1.64, 31.01], [2.42, 4.81, 31.01], [3.64, 3.23, 31.37], [3.64, 0.64, 29.72], [2.43, 2.34, 29.73], [0.31, 4.1, 29.72], [2.54, 4.96, 28.11], [0.2, 1.49, 28.11], [1.37, 3.22, 28.11], [1.37, 0.64, 26.6], [0.2, 4.08, 26.59], [2.54, 2.36, 26.6], [0.27, 1.5, 25.02], [2.47, 4.95, 25.02], [3.63, 3.22, 25.03], [3.64, 0.64, 23.48], [2.47, 2.36, 23.5], [0.27, 4.09, 23.55], [2.48, 4.96, 21.93], [0.23, 1.49, 21.89], [1.37, 3.21, 21.92], [1.47, 0.57, 20.24], [0.06, 4.12, 20.61], [2.63, 2.33, 20.43]], "relaxed_positions_A": [[3.8, 4.97, 7.03], [3.01, 2.39, 7.03], [0.28, 3.23, 7.03], [1.99, 0.65, 7.03], [0.74, 1.68, 8.26], [1.53, 4.26, 8.26], [3.8, 3.49, 9.06], [3.01, 0.91, 9.06], [0.74, 0.2, 10.29], [1.53, 2.78, 10.29], [4.26, 1.94, 10.29], [2.55, 4.52, 10.29], [3.01, 0.91, 11.52], [3.8, 3.49, 11.52], [1.53, 4.26, 12.32], [0.74, 1.68, 12.32], [3.8, 4.97, 13.55], [3.01, 2.39, 13.55], [0.28, 3.23, 13.55], [1.99, 0.65, 13.55], [0.75, 1.7, 14.78], [1.51, 4.29, 14.79], [3.79, 3.48, 15.6], [3.01, 0.9, 15.6], [0.73, 0.21, 16.84], [1.52, 2.79, 16.83], [4.27, 1.93, 16.8], [2.55, 4.53, 16.79], [2.9, 1.06, 18.05], [3.91, 3.56, 18.03], [1.79, 4.21, 18.77], [0.47, 1.63, 18.98], [0.31, 1.6, 30.98], [2.42, 4.76, 30.98], [3.64, 3.18, 31.34], [3.64, 0.6, 29.69], [2.42, 2.3, 29.7], [0.31, 4.06, 29.69], [2.53, 4.92, 28.08], [0.2, 1.44, 28.08], [1.37, 3.18, 28.08], [1.37, 0.6, 26.57], [0.2, 4.04, 26.56], [2.54, 2.32, 26.56], [0.26, 1.46, 25.0], [2.47, 4.91, 24.99], [3.63, 3.18, 24.98], [3.65, 0.6, 23.46], [2.47, 2.32, 23.47], [0.27, 4.05, 23.5], [2.5, 4.91, 21.9], [0.21, 1.46, 21.86], [1.37, 3.18, 21.88], [1.47, 0.52, 20.22], [0.1, 4.08, 20.55], [2.61, 2.27, 20.44]], "largest_force_eV_per_A": 0.068}, "run_times": ["structure search with the learned potential PET-MAD and D3 (56 atoms): 151 s on 16 vCPUs (AMD EPYC).", "r²SCAN+rVV10 relaxation of a slab in our DFT code, 7 runs (24 to 56 atoms): 26 to 747 s each on 16 vCPUs (AMD EPYC).", "r²SCAN+rVV10 single point of a slab in our DFT code, 7 runs (24 to 56 atoms): 34 to 878 s each on 16 vCPUs (AMD EPYC, Intel Xeon)."]}